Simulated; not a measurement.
{"formula": "Pr2Te4O11", "space_group": "C2/c", "property": "relaxed structure and ground state", "method": {"name": "optB88-vdW", "program": "VASP 6.6.1", "in_general": "The crystal is relaxed with density functional theory in VASP, a plane-wave PAW code, using optB88-vdW, a nonlocal van der Waals functional, with spin. DFT starts from a learned potential's guess (PET-MAD or PET-OMat) where that lies near the starting structure, and from the starting structure too where the guess goes far. A few collinear magnetic orders are tried wherever a moment survives, and the relaxation keeps the starting symmetry unless such an order lowers it. All this is at 0 K, for perfectly ordered crystals, without zero-point energy, spin–orbit coupling or a Hubbard U. VASP gives the energies, forces and stresses, and our own optimiser moves the atoms and the cell, with the stress corrected for the finite cutoff.", "caveats": ["Holding 4f in the core can leave false steps in formation energy against La and Lu, which keep it in the valence. We haven't measured them in optB88-vdW. A frozen 4f shell overstates the lanthanides' contraction. In our r²SCAN tests against measured cells, insulators' volumes were typically 2% too large with Pr or Nd and 1 to 2% too small with Dy to Tm, against 0.5% too large with Y, La or Lu.", "Pr's filled 4f level can really lie above the anions' bands, and narrow the gap greatly. Pr₂O₃'s measured optical gap is 3.9 eV (quoted by Boust et al., arXiv:2110.00400), while in our test HSE06 gave 5.3 with that shell frozen.", "Our PAW files hold the 4f electrons of Pr in the core, as those of a trivalent ion, so its 4f moments and levels are left out unless a method treats that shell by name."]}, "notes": ["Pr is calculated as trivalent, with its 4f electrons held in the core, so their moment and levels are left out."], "values": {"volume_Å3_per_atom": 15.67, "density_g_per_cm3": 6.04, "formation_energy_eV_per_atom": -1.994, "band_gap_eV": 3.23, "least_direct_gap_eV": 3.43, "magnetic_order_without_4f_moments": "none"}, "structure": {"cell": {"a": 12.793, "b": 5.277, "c": 16.443, "beta": 106.28}, "sites": [["Pr", "8f", 0.1184, 0.2427, 0.0372], ["Te", "8f", 0.1216, 0.231, 0.7038], ["Te", "8f", 0.1281, 0.221, 0.3705], ["O", "4e", 0, 0.6355, 0.25], ["O", "8f", 0.0263, 0.0955, 0.6013], ["O", "8f", 0.0715, 0.3775, 0.4532], ["O", "8f", 0.1502, 0.441, 0.1739], ["O", "8f", 0.2073, 0.039, 0.942], ["O", "8f", 0.2488, 0.4356, 0.3692]], "relaxed_in": "optB88-vdW", "starting_structure": "a measured one from the Crystallography Open Database", "before_relaxation": {"space_group": "C2/c", "cell": {"a": 12.688, "b": 5.236, "c": 16.292, "beta": 106.05}, "sites": [["Pr", "8f", 0.1189, 0.2442, 0.0376], ["Te", "8f", 0.1198, 0.2296, 0.703], ["Te", "8f", 0.1295, 0.2224, 0.3714], ["O", "4e", 0, 0.6458, 0.25], ["O", "8f", 0.0266, 0.0948, 0.6014], ["O", "8f", 0.0724, 0.3795, 0.4528], ["O", "8f", 0.1476, 0.4453, 0.1727], ["O", "8f", 0.2068, 0.0394, 0.9422], ["O", "8f", 0.2495, 0.4336, 0.3703]]}}, "measured": ["Measured at an unlisted temperature: a = 12.688 Å, b = 5.236 Å, c = 16.292 Å and β = 106.05° (Ijjaali et al., Journal of Alloys and Compounds 354, 115, 2003; COD 1531569). The relaxed volume is 2.4% larger. In the measured cell, the relaxed fractional coordinates put every atom within 0.06 Å of its measured place."], "notes_on_the_results": {"notes": ["Relaxed Pr₂Te₄O₁₁: space group C2/c, 34 atoms in the primitive cell, 15.67 Å³ per atom, 6.04 g/cm³", "Neighbours: Pr has 8 O at 2.41 to 2.62 Å. Te1 has 4 O (3 at 1.86 to 2.04 and 1 at 2.46 Å) [TeO₃ trigonal pyramid]. Te2 has 3 O (2 at 1.90 and 1 at 1.92 Å) [TeO₃ trigonal pyramid]. O1 has 2 Te at 2.04 Å (140° apart). O2, O3 and O5 have 1 Te at 1.90 to 1.92 Å and 2 Pr at 2.41 to 2.62 Å. O4 has 1 Te at 1.86 Å and 1 Pr at 2.41 Å. O6 has 2 Te at 1.92 and 2.46 Å and 1 Pr at 2.53 Å. The shortest Pr–Pr distance is 3.89 Å.", "Formation energy: −1.994 eV per atom, from double hcp Pr (space group P6_3/mmc), trigonal Te (space group P3_121) and O₂ molecules.", "Holding 4f in the core can leave false steps in formation energy against La and Lu, which keep it in the valence. We haven't measured them in optB88-vdW. A frozen 4f shell overstates the lanthanides' contraction. In our r²SCAN tests against measured cells, insulators' volumes were typically 2% too large with Pr or Nd and 1 to 2% too small with Dy to Tm, against 0.5% too large with Y, La or Lu. Pr's filled 4f level can really lie above the anions' bands, and narrow the gap greatly. Pr₂O₃'s measured optical gap is 3.9 eV (quoted by Boust et al., arXiv:2110.00400), while in our test HSE06 gave 5.3 with that shell frozen.", "Magnetism: no moments survive from a start with parallel spins. Pr's 4f moment is left out, since its 4f electrons are held in the core.", "Band gap (optB88-vdW): 3.23 eV, indirect, from Γ to a point near k = (0, 0.55, 0). The least direct gap is 3.43 eV, at a point near k = (0, 0.55, 0). Here k is in the reciprocal axes of the conventional cell."]}, "run_times": {"this_calculation": ["The learned potential PET-OMat, first guess at the structure, which DFT may not use (34 atoms): 18 s on 4 vCPUs (AMD EPYC).", "VASP, optB88-vdW single point, 2 runs (34 atoms): 2.4 min (12 k-points, spin-polarised, light settings) and 2.6 min (48 k-points) on 32 vCPUs (AMD EPYC).", "The learned potential PET-OMat, finite-difference Hessian to precondition DFT's relaxation (34 atoms): 21 s on 4 vCPUs (AMD EPYC).", "VASP, optB88-vdW relaxation (34 atoms, 12 k-points, 5 steps): 7.4 min on 32 vCPUs (AMD EPYC).", "VASP, optB88-vdW single point with band energies (34 atoms, 25 k-points, bands at 108 k-points): 8.3 min on 32 vCPUs (AMD EPYC).", "Together these used 11 vCPU-hours."]}}